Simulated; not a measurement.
{"formula": "Ni3S4", "space_group": "Fd-3m", "property": "plasma frequency and Fermi velocity", "method": {"name": "r²SCAN", "program": "The DFT code and BoltzTraP2 26.3.1", "known_error": "In our tests on 28 metals, its plasma frequencies missed the measured ones by 13% in the median and were mostly too high, most of all in the magnets Fe and FeSn, at 1.7 and 2.6 times the measured."}, "notes": ["BoltzTraP2 interpolated the bands from 104 irreducible k-points. The sums over the Fermi surface are at 300 K, without spin–orbit coupling. The plasma frequency is Drude's, unscreened. All electrons are taken to have one mean free path λ, which isn't calculated. Correlations that make electrons heavier are left out.", "These are the figures of the magnetic order that is given, and can change much with that order.", "The remaining notes are on the crystal's structure and ground state.", "Without a U, r²SCAN can turn an insulating sulfide or selenide with moments into a metal, as r²SCAN did GaV₄S₈ in our tests, though most such metals had no gap in HSE06 either."], "caution": "The crystal's structure or ground state is in some doubt; see the notes after the results.", "values": {"plasma_frequency_eV": 2.89, "rms_fermi_velocity_1e5_m_per_s": 3.56, "resistivity_times_mean_free_path_1e-16_ohm_m2": 22.8, "spin_polarisation_of_current_percent": 65}, "structure": {"origin_choice": 2, "cell": {"a": 9.42}, "sites": [["Ni", "8a", 0.125, 0.125, 0.125], ["Ni", "16d", 0.5, 0.5, 0.5], ["S", "32e", 0.2582, 0.2582, 0.2582]], "relaxed_in": "r²SCAN", "starting_structure": "a measured one from the Crystallography Open Database"}, "ground_state": {"method": "r²SCAN", "program": "dft", "energy_above_hull_meV_per_atom": 0, "magnetic_order": "ferrimagnetic"}, "notes_on_the_results": {"notes": ["The mean plasma frequency is 2.63 eV for the majority spin and 1.20 eV for the minority spin, which add in squares. In these sums the two spins have 0.30 and 0.08 states per eV and atom, with root-mean-square velocities of 3.66 and 3.19 × 10⁵ m/s. With one relaxation time, the current's spin polarisation is 65%, in favour of the majority spin.", "The remaining notes are on the crystal's structure and ground state.", "DFT often gives a metal weak moments that the real one lacks, so this one's may not be real."]}, "run_times": {"this_property": ["r²SCAN single point with band energies, 5 runs (14 atoms, 432 k-points, spin-polarised): from 12 s (bands at 20 k-points) to 32 s (bands at 320 k-points) on 16 vCPUs (AMD EPYC), summing to 98 s.", "BoltzTraP2, band interpolation and Boltzmann transport, 3 runs (14 atoms, 15 bands): from 6 s (20 irreducible k-points) to 7 s (104 irreducible k-points) on 4 vCPUs (AMD EPYC), summing to 19 s.", "Together these used 27 vCPU-minutes."]}}